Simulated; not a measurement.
{"formula": "NiGeSe", "space_group": "P2_1/c", "property": "electric field gradients and quadrupole couplings", "method": {"name": "r²SCAN", "program": "our DFT code", "known_error": "In our tests on 74 crystals, 83 quadrupole couplings of various elements lay typically 10% from the measured ones, and within 25% four times in five, though small ones can be far off."}, "notes": ["The gradients are for atoms at rest. Vzz is the tensor's principal value of largest size. A coupling is the size of eQVzz/h, for the isotope's tabulated quadrupole moment Q (Stone, IAEA, INDC(NDS)-0833, 2021).", "The gradient at Ni is less sure than the known error says. In our repeats of gradients over 0.3 × 10²¹ V/m² that passed our other checks, our DFT code's and VASP's sizes differed by over a quarter at 17 of 48 sites of Ni and 12 of 44 of Ir, against 4% of all others."], "caution": "Some of these results are doubtful; see the notes after them.", "structure": {"cell": {"a": 6.016, "b": 5.801, "c": 5.95, "beta": 105.34}, "sites": [["Ni", "4e", 0.2496, 0.0049, 0.2413], ["Ge", "4e", 0.365, 0.1301, 0.6363], ["Se", "4e", 0.154, 0.6299, 0.3441]], "relaxed_in": "r²SCAN", "starting_structure": "a calculated one from the Open Quantum Materials Database"}, "values": {"sites": {"Ni": {"Vzz_1e21_V_per_m2": -0.71, "asymmetry": 0.56, "isotope": "61Ni", "quadrupole_coupling_size_MHz": 2.78, "highest_NQR_line_MHz": 1.46}, "Ge": {"Vzz_1e21_V_per_m2": 10.7, "asymmetry": 0.44, "Vzz_axis": "towards a neighbouring Se", "isotope": "73Ge", "quadrupole_coupling_size_MHz": 50.9, "highest_NQR_line_MHz": 8.35}, "Se": {"Vzz_1e21_V_per_m2": -5.82, "asymmetry": 0.4}}}, "ground_state": {"method": "r²SCAN", "program": "our DFT code", "energy_above_hull_meV_per_atom": 0, "magnetic_order": "none"}, "notes_on_the_results": {"notes": ["By Löwdin's projections, Ge's p orbital along the axis of Vzz holds 0.71 electrons, and the two across it 0.92 each on average. These counts move charge from anions to cations, so they compare only between sites with like neighbours, and to about 0.03 electron. In our tests such counts followed large changes of a gradient, but not always those of about 10%.", "At Ni and Se, a coarser mesh of k-points may change the gradient by up to a quarter, or by 0.04 × 10²¹ V/m² where it is small."]}, "run_times": {"this_property": ["Our DFT code, r²SCAN single point with electric field gradients, 2 runs (12 atoms): 15 s (490 k-points) and 20 s (972 k-points) on 16 vCPUs (AMD EPYC).", "Our DFT code, r²SCAN single point (12 atoms, 490 k-points): 25 s on 16 vCPUs (AMD EPYC).", "Together these used 16 vCPU-minutes."]}}